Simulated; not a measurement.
{"film": "amorphous In–Zn oxide (In:Zn = 1:3)", "defect": "one added F", "series": "Added F atoms in amorphous In–Zn oxide (In:Zn = 1:3), from site to site", "method": "Plane-wave PAW DFT in our DFT code, at the one k-point (¼, ¼, ¼) and at the film's own fixed lattice. r²SCAN found the structures, with the middle of a smooth cutoff at 330 eV in the searches and then at 540 eV. HSE06, DD-PBE0 and HISS are single points at those structures, at 510 eV. DD-PBE0 has 1/ε∞ = 0.252 of exact exchange, by the film's calculated ε∞, and HISS is a double range-separated hybrid. An even number of electrons was relaxed without spin, and then tested for a lower magnetic state in r²SCAN, but not in the hybrids. \"HSE06, relaxed\" is no single point, but has each structure converged again in HSE06. At each charge DFT relaxed starting structures about the site. Where a first round of those gave a form of the wanted sort, with an even number of electrons, a learned potential proposed more. The lowest form of that sort was taken, which needn't be the lowest in the cell. Where hops were searched, it then settled, step by step, into any lower minimum that it reaches with its charge kept, either over less than 0.2 eV or, if that minimum is no hop away, by a way no higher than its lowest hop. The film wasn't annealed about it. Only the ion F⁻ was searched, between the film's atoms or in the place of an O that it pushes out. The first starts lay within about 3.5 Å of the chosen O, and were followed wherever they relaxed to. A formation energy has the Fermi level at the same method's conduction edge, counts F from ½F₂ at rest, and has Kumagai and Oba's correction for a charge's images. The edges are from a 2×2×2 mesh through Γ. Electrons that spread over more than a quarter of the atoms are the band's, and give no value. Atoms' charges and spins, lengths and harmonic wavenumbers are r²SCAN's, the last with all but the defect's own atoms held. A free energy adds the ideal gases, those atoms' modes and an O₂'s spin states, less the chosen O's three modes for each O of the film that those atoms include or replace, and no other change in the film's vibrations or edges. To see whether the glass itself had relaxed, each of r²SCAN's forms was undone and relaxed, which can miss a gain. A form one hop away wasn't, and may include one. It's the end of a hop that was recorded, and others may end lower. In, Ga and Zn count as bonded to O, F or N within 2.65, 2.35 and 2.5 Å, and to Cl within 0.35 more. Two anions are bonded within 2.1 Å, or 2.3 with Cl. A metal's count of O leaves out an added O₂. Its bond to O is broken or made if it passes that length by 0.15 Å on both sides. Coordinates are in Å from the middle of the defect's anions, or from the O that has most of a lone hole, as are a form's distances to the chosen site and to other forms. The film's change leaves out any atom that is added or taken out, with its bonds.", "film's_making": "The film is modelled by 7 cubic, periodic and stoichiometric cells of 153 atoms, with no surface and no hydrogen of their own. A learned potential cooled each from a melt, at 30 K/ps from 1,900 to 700 K, at no pressure. Most compositions were cooled more slowly, but those like this one then tend to crystallise. 3 more of this film's cells were dropped for beginning to crystallise. r²SCAN relaxed the cells to zero pressure, though a cube keeps a shear stress of about 1 GPa, and aged them: it put a vacancy (neutral, and +2) or a proton at each O, or a hydride beside each metal atom, relaxed, undid that and relaxed again, and kept any form that was over 0.04 eV lower with no O–O or metal–metal bond. A wider search can still find lower ones. A sputtered or ALD film isn't made so, and its structure may differ.", "known_errors": "At 30 sites of ten such defects in three compositions, r²SCAN's search was repeated with up to twice the starts and other random shakes. Of their 55 forms, 51 kept their energy within 0.05 eV. The other four differed by 0.3 to 0.5 eV (20 to 35% of r²SCAN's mean gap), two each way, so a search can miss a lower form. In cells four times as large, relaxed again in r²SCAN at the lower cutoff and with no new search, 55 formation energies moved by 0.13 eV, and 39 levels by 0.12 (root mean squares; both about 9% of that gap). Those of charged added O, of two holes and of two trapped electrons moved by up to 0.5. At the same structures, 16 r²SCAN levels differed in VASP by 0.04 eV, and 47 formation energies by 0.08 (root mean squares; 3 and 6% of that gap).", "lab_check": "No energy or level of this defect in an amorphous film was compared with a measurement, so those and their trends with composition are unchecked. In crystals, the enthalpies of making ZnF₂ and GaF₃ from their metals' oxides and F₂, with O₂ given off, were compared with measured ones, at 298 K and with r²SCAN's harmonic modes. HSE06's were 2.5% off (0.05 eV for each F; a root mean square), within our bar of 0.2 eV, r²SCAN's and DD-PBE0's 3%, and HISS's 6%. HSE06's gap of amorphous InGaZnO₄ is 21% under measured ones, and DD-PBE0's and HISS's are 8 to 9% over.", "cell": {"atoms": "In18 Zn54 O81", "side_Å": 12.36, "film's_density_g/cm³": 6.03}, "site": "cell 4, site 100, an O that was chosen at random, apart from its cell's others", "cell's_gap_eV": {"r²SCAN": 1.01, "HSE06": 2.14, "DD-PBE0": 2.85, "HISS": 3.04, "HSE06, relaxed": 2.18}, "calculated_static_permittivity_in_the_correction": 13.3, "charges": [{"charge": "−1", "starting_structures": "45", "it_is": "a fluoride ion", "its_anions": [{"atom": "F", "its_metals_(and_how_many_O_each_has)": "Zn at 2.06 Å (4 O), Zn at 2.10 Å (4 O)", "Bader_charge_e": -0.81}], "from_the_chosen_site_Å": 2.65, "film's_change": {"furthest_move": "O by 0.91 Å", "move_over_0.5_Å": "1 O", "bonds_broken": "1 Zn–O", "bonds_made": "2 Zn–O"}, "atoms_within_3.5_Å_xyz": "F 0.00 0.00 0.00; Zn -1.24 1.55 -0.55; Zn 0.45 1.13 1.71; O 1.83 1.88 0.30; In 2.65 0.02 0.16; O 0.28 -0.70 2.58; Zn -1.87 -1.68 -1.17; Zn -0.68 -2.19 1.58; O -1.69 1.68 1.46; O 2.11 -0.84 -1.65; O -2.53 0.18 -1.26; O -0.51 -2.83 -0.31; Zn 0.70 -2.24 -1.71; Zn 1.33 0.72 -2.51; O -0.30 1.89 -2.39; O -0.67 -1.19 -2.81; Zn -1.91 0.07 2.53; O -2.51 -1.47 1.64", "its_own_atoms'_wavenumbers_cm⁻¹": [295, 278, 220], "formation_energy_eV": {"r²SCAN": -2.52, "HSE06": -2.47, "DD-PBE0": -2.8, "HISS": -3.12, "HSE06, relaxed": -2.49}, "of_which_the_images'_correction_in_r²SCAN_eV": 0.12, "to_add_for_a_free_energy_eV": {"against": "1 bar of F₂", "100 °C": 0.32, "250 °C": 0.44}}], "note_on_the_runs": "A run of rough relaxations has up to four, with the time of all and the steps of the longest.", "run_times": ["rough r²SCAN relaxations of a search, in our DFT code, 13 runs (153 to 154 atoms): 54 to 752 s each on 4 vCPUs (AMD EPYC, Intel Xeon).", "relaxations with a learned potential, and not DFT (154 atoms): 7 s on one shared H100.", "r²SCAN relaxation and single point, in our DFT code (154 atoms): 580 s on 8 vCPUs (Intel Xeon).", "single points in HSE06, DD-PBE0, HISS, with the search for lower states, in our DFT code (154 atoms): 38 s on one H100.", "HSE06 relaxation and single point, in our DFT code (154 atoms): 21 s on one H100.", "r²SCAN force constants by finite differences, in our DFT code, 2 runs (153 to 154 atoms): 129 to 732 s each on 8 vCPUs (AMD EPYC, Intel Xeon).", "the molecule F₂ in each method, with its modes, in our DFT code (2 atoms): 129 s on 8 vCPUs (AMD EPYC).", "rough r²SCAN relaxations of a search, in our DFT code (153 atoms): 7 s on one H200.", "r²SCAN relaxation and single point, in our DFT code (153 atoms): 16 s on one H200.", "single points in HSE06, DD-PBE0, HISS, with the search for lower states, in our DFT code (153 atoms): 40 s on one H200.", "HSE06 relaxation and single point, in our DFT code (153 atoms): 24 s on one H200.", "single points in r²SCAN, HSE06, DD-PBE0, HISS, with the search for lower states, in our DFT code (153 atoms): 109 s on one H200.", "single points in HSE06, with the search for lower states, in our DFT code (153 atoms): 31 s on one H200."]}